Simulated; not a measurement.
{"formula": "NaSmP2S6", "space_group": "P2_1/c", "property": "relaxed structure and ground state", "method": {"name": "MS2", "program": "VASP 6.6.1", "in_general": "The crystal is relaxed with density functional theory in VASP, a plane-wave PAW code, using MS2, a meta-GGA functional, with spin. DFT starts from a learned potential's guess (PET-MAD or PET-OMat) where that lies near the starting structure, and from the starting structure too where the guess goes far. A few collinear magnetic orders are tried wherever a moment survives, and the relaxation keeps the starting symmetry unless such an order lowers it. All this is at 0 K, for perfectly ordered crystals, without zero-point energy, spin–orbit coupling, a Hubbard U or long-range dispersion forces. VASP gives the energies, forces and stresses, and our own optimiser moves the atoms and the cell, with the stress corrected for the finite cutoff. In our tests, runs on one structure settled in states up to 0.17 eV per atom apart, and volumes were up to 8% too small.", "caveats": ["Sm's empty 4f level may really lie below the conduction band, and narrow the gap.", "Holding 4f in the core can leave false steps in formation energy against La and Lu, which keep it in the valence. We haven't measured them in MS2. A frozen 4f shell overstates the lanthanides' contraction. In our r²SCAN tests against measured cells, insulators' volumes were typically 2% too large with Pr or Nd and 1 to 2% too small with Dy to Tm, against 0.5% too large with Y, La or Lu.", "Our PAW files hold the 4f electrons of Sm in the core, as those of a trivalent ion, so its 4f moments and levels are left out unless a method treats that shell by name."]}, "notes": ["Sm is calculated as trivalent, with its 4f electrons held in the core, so their moment and levels are left out.", "Holding 4f in the core can leave false steps in formation energy against La and Lu, which keep it in the valence. We haven't measured them in MS2. A frozen 4f shell overstates the lanthanides' contraction. In our r²SCAN tests against measured cells, insulators' volumes were typically 2% too large with Pr or Nd and 1 to 2% too small with Dy to Tm, against 0.5% too large with Y, La or Lu. Sm's empty 4f level may really lie below the conduction band, and narrow the gap."], "structure": {"cell": {"a": 11.812, "b": 7.329, "c": 11.111, "beta": 112.6}, "sites": [["Na", "4e", 0.1457, 0.1096, 0.3707], ["Sm", "4e", 0.3464, 0.6094, 0.5857], ["P", "4e", 0.1958, 0.6141, 0.2412], ["P", "4e", 0.3255, 0.1011, 0.7456], ["S", "4e", 0.0929, 0.505, 0.3289], ["S", "4e", 0.1235, 0.6996, 0.0554], ["S", "4e", 0.22, 0.2062, 0.1255], ["S", "4e", 0.3062, 0.6855, 0.8494], ["S", "4e", 0.4079, 0.1863, 0.9328], ["S", "4e", 0.4501, 0.5241, 0.1875]], "relaxed_in": "MS2", "starting_structure": "a measured one from the Crystallography Open Database", "before_relaxation": {"space_group": "P2_1/c", "cell": {"a": 11.579, "b": 7.299, "c": 11.072, "beta": 111.3}, "sites": [["Na", "4e", 0.1397, 0.109, 0.3791], ["Sm", "4e", 0.3461, 0.6099, 0.5906], ["P", "4e", 0.1927, 0.6145, 0.2493], ["P", "4e", 0.3232, 0.1036, 0.7495], ["S", "4e", 0.0879, 0.5068, 0.3385], ["S", "4e", 0.1191, 0.7004, 0.0651], ["S", "4e", 0.216, 0.2029, 0.1333], ["S", "4e", 0.307, 0.6853, 0.8547], ["S", "4e", 0.407, 0.1877, 0.9356], ["S", "4e", 0.4491, 0.5197, 0.1857]]}}, "values": {"volume_Å3_per_atom": 22.2, "density_g_per_cm3": 3.2, "formation_energy_eV_per_atom": -1.023, "band_gap_eV": 3.26, "least_direct_gap_eV": 3.31, "magnetic_order_without_4f_moments": "none"}, "measured": ["Measured at an unlisted temperature: a = 11.579 Å, b = 7.299 Å, c = 11.072 Å and β = 111.30° (Goh et al., Journal of Solid State Chemistry 160, 195, 2001; COD 1526110). The relaxed volume is 1.9% larger. In the measured cell, the relaxed fractional coordinates put every atom within 0.14 Å of its measured place."], "notes_on_the_results": {"notes": ["Relaxed NaSmP₂S₆: space group P2_1/c, 40 atoms in the primitive cell, 22.20 Å³ per atom, 3.20 g/cm³", "Neighbours: Na has 7 S at 2.94 to 3.27 Å [1 more S at 3.64 Å]. Sm has 9 S at 2.88 to 3.34 Å. P1 and P2 have 3 S at 1.99 to 2.04 Å and 1 P at 2.19 Å. S1 has 1 P at 1.99 Å, 2 Na at 2.94 and 2.96 Å and 1 Sm at 3.34 Å. S2 has 1 P at 2.01 Å, 1 Sm at 2.89 Å and 1 Na at 3.14 Å. S3 has 1 P at 2.01 Å, 1 Sm at 2.88 Å and 2 Na at 2.95 and 3.24 Å. S4 and S5 have 1 P at 2.02 to 2.03 Å, 2 Sm at 2.90 to 3.19 Å and 1 Na at 2.94 to 3.27 Å. S6 has 1 P at 2.04 Å and 2 Sm at 2.90 and 2.99 Å. The shortest Sm–P distance is 3.55 Å and Na–P 3.63 Å.", "Formation energy: −1.023 eV per atom, from bcc Na (space group Im-3m), rhombohedral Sm (space group R-3m), black P (space group Cmce; measured enthalpies usually start from red P or else from white P, which lies higher) and orthorhombic S₈ (space group Fddd).", "Magnetism: no moments survive from a start with parallel spins. Sm's 4f moment is left out, since its 4f electrons are held in the core.", "Band gap (MS2): 3.26 eV, indirect, from a point near k = (0.31, 0.3, −0.38) to a point near k = (0.1, 0, −0.4). At their nearest, the two edges' k-points lie 0.28 Å⁻¹ apart. The least direct gap is 3.31 eV, at Γ. Here k is in the reciprocal axes of the conventional cell."]}, "run_times": {"this_calculation": ["The learned potential PET-OMat, first guess at the structure, which DFT may not use (40 atoms): 16 s on 4 vCPUs (AMD EPYC).", "VASP, MS2 single point, 2 runs (40 atoms): 4.2 min (9 k-points, spin-polarised, light settings) and 5.8 min (24 k-points) on 16 vCPUs (Intel Xeon).", "The learned potential PET-OMat, finite-difference Hessian to precondition DFT's relaxation (40 atoms): 16 s on 4 vCPUs (AMD EPYC).", "VASP, MS2 relaxation (40 atoms, 9 k-points, 6 steps): 17 min on 16 vCPUs (Intel Xeon).", "VASP, MS2 single point with band energies (40 atoms, 12 k-points, bands at 102 k-points): 57 min on 16 vCPUs (AMD EPYC).", "Together these used 23 vCPU-hours."]}}